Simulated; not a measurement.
{"formula": "YbCd6", "space_group": "I23", "property": "relaxed structure and ground state", "method": {"name": "r²SCAN+D4", "program": "dft", "in_general": "The crystal is relaxed with density functional theory in a plane-wave PAW code, using r²SCAN+D4, with spin. That is r²SCAN, a meta-GGA functional, with the D4 correction for dispersion forces. DFT starts from a learned potential's guess (PET-MAD or PET-OMat) where that lies near the starting structure, and from the starting structure too where the guess goes far. A few collinear magnetic orders are tried wherever a moment survives, and the relaxation keeps the starting symmetry unless such an order lowers it. All this is at 0 K, for perfectly ordered crystals, without zero-point energy, spin–orbit coupling or a Hubbard U. D4 adds an attraction between pairs of atoms, whose strength goes by their elements, their numbers of neighbours and their estimated charges, and a term for triples. For many elements the pairs' strength can change abruptly with the number of neighbours, which put steps of up to 40 meV per atom in the energies of their measured crystals as we scaled the cells. Such steps turned up with Be, Na, Mg, K, Ca, Cr, Mn, Fe, Co, Ni, Rb, Sr, Tc, Ru, Pd, In, Sn, Cs, Ba, Eu, Re, Os, Tl and Pb, though seldom with some of them. Smaller ones, of up to about 7 meV per atom, also turned up with some of the other elements, most often Mo and W.", "caveats": ["r²SCAN binds trivalent Yb too weakly, by about 0.6 eV for each Yb atom beyond its usual error, and divalent YbCl₂ by 0.4, in our tests against measurement. It also puts Yb's filled 4f levels too high, which narrows the gap of a compound of divalent Yb or closes it.", "In the real crystal, the Cd₄ tetrahedron at the centre of each cluster takes several orientations at random. Here they all have the same idealised one, with corners on the threefold axes."]}, "notes": ["r²SCAN binds trivalent Yb too weakly, by about 0.6 eV for each Yb atom beyond its usual error, and divalent YbCl₂ by 0.4, in our tests against measurement. It also puts Yb's filled 4f levels too high, which narrows the gap of a compound of divalent Yb or closes it."], "values": {"volume_Å3_per_atom": 22.25, "density_g_per_cm3": 9.04, "formation_energy_eV_per_atom": -0.23, "band_gap_eV": 0.0, "magnetic_order": "none"}, "structure": {"cell": {"a": 15.52}, "sites": [["Yb", "24f", -0.0018, 0.1878, 0.3005], ["Cd", "24f", -0.0003, 0.239, 0.0928], ["Cd", "8c", 0.4342, 0.4342, 0.4342], ["Cd", "24f", 0.2002, 0.117, 0.3396], ["Cd", "8c", 0.1575, 0.1575, 0.1575], ["Cd", "24f", -0.0013, 0.404, 0.3444], ["Cd", "12d", 0.4067, 0, 0], ["Cd", "8c", 0.8289, 0.8289, 0.8289], ["Cd", "24f", 0.7993, 0.8839, 0.6551], ["Cd", "12e", 0.1883, 0, 0.5]], "relaxed_in": "r²SCAN+D4", "starting_structure": "one of 1971 from the Crystallography Open Database, in which we moved one misplaced Cd site", "before_relaxation": {"space_group": "I23", "cell": {"a": 15.638}, "sites": [["Yb", "24f", 0, 0.1879, 0.3014], ["Cd", "24f", 0, 0.2305, 0.0914], ["Cd", "8c", 0.43, 0.43, 0.43], ["Cd", "24f", 0.201, 0.114, 0.3434], ["Cd", "8c", 0.1645, 0.1645, 0.1645], ["Cd", "24f", 0, 0.4055, 0.3488], ["Cd", "12d", 0.4065, 0, 0], ["Cd", "8c", 0.8355, 0.8355, 0.8355], ["Cd", "24f", 0.799, 0.886, 0.6566], ["Cd", "12e", 0.1956, 0, 0.5]]}}, "notes_on_the_results": {"notes": ["Relaxed YbCd₆: space group I23, 84 atoms in the primitive cell, 22.25 Å³ per atom, 9.04 g/cm³", "Neighbours: Yb has 16 Cd at 3.26 to 3.65 Å. Cd1, Cd7 and Cd8 have 7 Cd at 2.83 to 3.10 Å and 3 Yb at 3.26 to 3.40 Å. Cd2 has 7 Cd (1 at 2.83, 3 at 2.89 and 3 at 2.90 Å). Cd3 has 7 Cd at 2.92 to 3.09 Å and 3 Yb (1 at 3.27, 1 at 3.37 and 1 at 3.38 Å). Cd4 has 6 Cd (3 at 2.93 and 3 at 2.97 Å) and 3 Yb at 3.35 Å. Cd5 has 9 Cd at 2.81 to 3.19 Å and 3 Yb (1 at 3.42, 1 at 3.47 and 1 at 3.48 Å) [icosahedron]. Cd6 has 9 Cd at 2.90 to 3.26 Å and 2 Yb at 3.35 Å. Cd9 has 10 Cd at 2.81 to 3.26 Å and 2 Yb at 3.65 Å [icosahedron].", "DFT ends in this structure both from the starting structure and from a learned potential's guess.", "Formation energy: −0.230 eV per atom, from fcc Yb (space group Fm-3m) and hcp Cd (space group P6_3/mmc).", "Magnetism: no moments. No lower state came from starting with parallel spins.", "Band gap (r²SCAN+D4): none, so it is a metal. The density of states at the Fermi level, averaged over about 0.1 eV, is 0.50 per eV per atom."]}, "run_times": {"this_calculation": ["The learned potential PET-MAD, first guess at the structure, which DFT may not use (84 atoms): 17 s on 4 vCPUs (AMD EPYC).", "r²SCAN+D4 single point, 5 runs (84 atoms): from 3.7 min (3×3×3 k-mesh, light settings) to 18 min (3×3×3 k-mesh, spin-polarised, light settings) on 16 vCPUs (AMD EPYC), summing to 42 min.", "r²SCAN+D4 relaxation, 2 runs (84 atoms): 22 min (2×2×2 k-mesh, 5 steps) and 31 min (3×3×3 k-mesh, 6 steps) on 16 vCPUs.", "r²SCAN+D4 single point with band energies (84 atoms, 3×3×3 k-mesh, bands at 25 k-points): 21 min on 16 vCPUs (AMD EPYC).", "Together these used 31 vCPU-hours."]}}